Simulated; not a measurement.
{"formula": "Sr3Tl2Pb", "space_group": "Cmmm", "property": "relaxed structure and formation energy", "method": {"name": "r²SCAN", "program": "our DFT code", "known_error": "On alloys and other crystals with few anions or none in our tests, it missed measured formation enthalpies by 0.05 eV per atom and volumes by 1.5% on average. Its competing phases and elements may have used any of our builds. Put on one zero, their energies agreed within 0.13 meV per atom in nine of ten, but about one magnetic run in fifty ended in another state."}, "notes": ["A learned potential took the relaxation's first steps, and DFT finished it. No distortion of lower symmetry was looked for, except any that an order of spins or orbitals brings, so the crystal may be unstable against one.", "The hull is built from a list of measured and predicted phases of these elements, in the same method. Most of those were relaxed by a learned potential and then loosely by DFT, which in a few left the potential's cell as it was.", "Without spin–orbit coupling, which lowers free atoms of Tl, Pb, Bi and Po, the cohesive energy is too high.", "The states at the Fermi level are averaged over about 0.1 eV.", "A label such as Sr1 counts that element's sites, in the structure's order.", "The formation energy is relative to fcc Sr (ferromagnetic in r²SCAN, unlike the real metal; the moments lower that metal by about 8 meV per Sr atom), hcp Tl and fcc Pb.", "Our list of phases has no other structure of this formula, so none was compared."], "structure": {"cell": {"a": 5.805, "b": 17.584, "c": 3.989}, "sites": [["Sr", "2a", 0, 0, 0], ["Sr", "4i", 0, 0.336, 0], ["Tl", "4j", 0, 0.175, 0.5], ["Pb", "2c", 0.5, 0, 0.5]], "relaxed_in": "r²SCAN", "before_relaxation": {"source": "a calculated one from the Alexandria database", "space_group": "Cmmm", "cell": {"a": 5.873, "b": 17.703, "c": 4.011}, "sites": [["Sr", "2a", 0, 0, 0], ["Sr", "4i", 0, 0.3352, 0], ["Tl", "4j", 0, 0.1734, 0.5], ["Pb", "2c", 0.5, 0, 0.5]]}}, "values": {"formation_energy_eV_per_atom": -0.572, "energy_above_hull_meV_per_atom": 22, "cohesive_energy_eV_per_atom": 2.63, "band_gap_eV": 0.0, "states_at_fermi_level_per_eV_per_atom": 0.51, "unenhanced_sommerfeld_coefficient_mJ_per_K2_per_mol_of_atoms": 1.2, "density_g_per_cm3": 7.17, "volume_Å3_per_atom": 33.94, "magnetic_order": "none", "formation_energy_with_spin_orbit_eV_per_atom": -0.623, "band_gap_with_spin_orbit_eV": 0.0, "states_at_fermi_level_with_spin_orbit_per_eV_per_atom": 0.47, "dimensions_of_bonding": 3, "is_polar": false, "nearest_neighbours_Å": {"Sr–Tl": 3.46, "Sr–Pb": 3.51}, "neighbours": {"Sr1": "4 Pb at 3.52 Å, 4 Tl at 3.67 Å and 6 Sr (2 at 3.99 and 4 at 4.09 Å)", "Sr2": "6 Tl (2 at 3.46 and 4 at 3.53 Å), 2 Pb at 3.51 Å and 6 Sr (2 at 3.99, 2 at 4.09 and 2 at 4.19 Å)", "Tl": "8 Sr (2 at 3.46, 4 at 3.53 and 2 at 3.67 Å)", "Pb": "8 Sr (4 at 3.51 and 4 at 3.52 Å)"}, "shortest_distances_of_other_pairs_Å": {"Tl–Tl": 3.92, "Pb–Pb": 3.99}, "lowest_mixture_of_other_formulas": [{"formula": "Sr2TlPb", "space_group": "P2_1/m", "share_of_atoms": 0.667, "formation_energy_eV_per_atom": -0.632, "structure_is_by_analogy": true}, {"formula": "SrTl", "space_group": "Pm-3m", "share_of_atoms": 0.333, "formation_energy_eV_per_atom": -0.518, "structure_is_from": "the Materials Project"}], "energy_above_that_mixture_meV_per_atom": 22}, "notes_on_the_results": {"notes": ["The values with spin–orbit coupling rest on a further run, with no atom moved. All the others leave it out. In our tests on six compounds, our DFT code and VASP differed by 0.01 eV per atom on average in the coupling's effect on the formation energy. The coupling's change in the states at the Fermi level is only rough, above all near a band's edge, since its tetrahedra aren't corrected for the bands' curvature.", "The relaxed crystal is itself among the listed phases, one from Alexandria.", "No lower state came from starting with parallel or opposed spins."]}, "run_times": {"relaxation_and_ground_state": ["The learned potential PET-MAD, first guess at the structure, which DFT may not use (6 atoms): 12 s on 4 vCPUs (AMD EPYC).", "Our DFT code, r²SCAN single point, 7 runs: from 8 s (6 atoms, 144 k-points, light settings) to 28 s (12 atoms, 72 k-points, spin-polarised, light settings) on 4 vCPUs (Intel Xeon), summing to 2.0 min.", "Our DFT code, r²SCAN single point, 2 runs (12 atoms, 72 k-points, spin-polarised, light settings): 14 to 17 s each on 16 vCPUs (Intel Xeon).", "Our DFT code, r²SCAN relaxation, 2 runs (6 atoms): 7 s (224 k-points, 5 steps) and 21 s (432 k-points, 6 steps) on 16 vCPUs.", "Our DFT code, r²SCAN single point with band energies (6 atoms, 240 k-points, bands at 202 k-points): 14 s on 16 vCPUs (Intel Xeon).", "Our DFT code, r²SCAN single point with density of states (6 atoms, 96 k-points, 768-point k-mesh for the density of states): 14 s on 4 vCPUs (Intel Xeon).", "Our DFT code, r²SCAN+SOC single point with density of states (6 atoms, 96 k-points, 768-point k-mesh for the density of states): 23 s on 16 vCPUs (Intel Xeon).", "Together these used 35 vCPU-minutes."]}}